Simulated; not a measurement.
{"formula": "Sn5BiSb4", "space_group": "I4/mmm", "property": "Mössbauer parameters", "of": {"nucleus": "119Sn"}, "method": {"name": "r²SCAN+rVV10", "program": "dft", "known_error": "In our tests its isomer shifts missed 27 measured ones by 0.12 mm/s on average, and its splittings were typically a quarter off, and too large for tin(II)."}, "notes": ["The parameters are for atoms at rest. Velocities are for the γ ray of 23.87 keV. The splitting has the sign of eQVzz, for the excited level's tabulated quadrupole moment Q of −132 mb (Stone, IAEA, INDC(NDS)-0833, 2021). A site's number counts its element's sites in the structure's order.", "The isomer shift is against CaSnO₃ or SnO₂, from the density at the nucleus by a straight line that is fitted to the measured shifts of 27 sites. How well it ranks similar crystals hasn't been tested.", "Spin–orbit coupling is left out, which can move the gradients at and beside Sn, Bi and Sb. In our tests it moved some heavy elements' by next to nothing, and Bi's in Bi₂Se₃ by over half."], "values": {"sites": {"Sn1": {"isomer_shift_mm_per_s": 2.54, "quadrupole_splitting_mm_per_s": -0.21, "Vzz_1e21_V_per_m2": 2.52, "asymmetry": 0, "Vzz_axis": "along c (towards a neighbouring Sb)"}, "Sn2": {"isomer_shift_mm_per_s": 2.53, "quadrupole_splitting_mm_per_s": 0.07, "Vzz_1e21_V_per_m2": -0.84, "asymmetry": 0, "Vzz_axis": "along c (towards a neighbouring Sb)"}, "Sn3": {"isomer_shift_mm_per_s": 2.53, "quadrupole_splitting_mm_per_s": 0.15, "Vzz_1e21_V_per_m2": -1.86, "asymmetry": 0, "Vzz_axis": "along c (along its bonds to Bi and Sb)"}}, "mean_isomer_shift_mm_per_s": 2.53}, "structure": {"cell": {"a": 4.35, "c": 30.586}, "sites": [["Sn", "2a", 0, 0, 0], ["Sn", "4e", 0, 0, 0.1996], ["Sn", "4e", 0, 0, 0.3977], ["Bi", "2b", 0, 0, 0.5], ["Sb", "4e", 0, 0, 0.1003], ["Sb", "4e", 0, 0, 0.2993]], "relaxed_in": "r²SCAN+rVV10", "starting_structure": "a calculated one from the Alexandria database"}, "ground_state": {"method": "r²SCAN+rVV10", "program": "dft", "energy_above_hull_meV_per_atom": 23, "magnetic_order": "none"}, "notes_on_the_results": {"notes": ["At Sn1, a coarser mesh of k-points changes the quadrupole splitting by 0.01 mm/s.", "By Löwdin's projections, Sn1's valence shell holds 1.60 s and 2.38 p electrons, of which the p orbital along the axis of Vzz holds 0.78 electrons, and the two across it 0.80 each on average; Sn2's valence shell holds 1.61 s and 2.33 p electrons, of which the p orbital along the axis of Vzz holds 0.77 electrons, and the two across it 0.78 each on average; Sn3's valence shell holds 1.61 s and 2.34 p electrons, of which the p orbital along the axis of Vzz holds 0.78 electrons, and the two across it 0.78 each on average. These counts move charge from anions to cations, so they compare only between sites with like neighbours, and to about 0.03 electron. In our tests an imbalance of under 0.2 electron followed the gradient poorly. In a few test crystals an s electron was worth about +3.6 mm/s of shift, and a p electron −0.4."]}, "run_times": {"this_property": ["r²SCAN+rVV10 single point with electric field gradients, 2 runs (10 atoms): 7 s (675 k-points) and 16 s (1,600 k-points) on 16 vCPUs (AMD EPYC).", "r²SCAN+rVV10 single point (10 atoms, 324 k-points): 43 s on 4 vCPUs (AMD EPYC).", "Together these used 9.0 vCPU-minutes."]}}